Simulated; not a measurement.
{"formula": "NaCdIn2(PO4)3", "space_group": "C2/c", "property": "refractive index and optical absorption", "method": {"name": "r²SCAN by independent particles, moved to HSE06's gap, without excitons, local fields, phonons or spin–orbit coupling", "program": "dft", "known_error": "In our tests on 54 crystals with direct gaps over 1.2 eV, it missed the refractive index measured below the gap by 3% on average, while Abbe numbers were about a quarter too high, and absorption near the edge was often only half the measured."}, "notes": ["The remaining notes are on the crystal's structure and ground state.", "The gap in r²SCAN is typically 20 to 30% too narrow, by our tests."], "structure": {"cell": {"a": 12.568, "b": 12.994, "c": 6.599, "beta": 115.32}, "sites": [["Na", "4a", 0, 0, 0], ["Cd", "4e", 0, 0.2378, 0.25], ["In", "8f", 0.2199, 0.3499, 0.131], ["P", "4e", 0, 0.7873, 0.25], ["P", "8f", 0.2443, 0.3901, 0.6364], ["O", "8f", 0.0471, 0.282, 0.9606], ["O", "8f", 0.0932, 0.1401, 0.7351], ["O", "8f", 0.1257, 0.1009, 0.3151], ["O", "8f", 0.1732, 0.3373, 0.4064], ["O", "8f", 0.1914, 0.4943, 0.6458], ["O", "8f", 0.2298, 0.3192, 0.8151]], "relaxed_in": "r²SCAN", "starting_structure": "a measured one from the Crystallography Open Database"}, "values": {"refractive_index_at_long_wavelengths": 1.66, "electronic_permittivity": 2.76, "refractive_index_at_589_nm": 1.68, "refractive_index_at_589_nm_by_polarisation": {"at 47° from c": 1.66, "along b": 1.68, "at 22° from a": 1.69}, "birefringence_at_long_wavelengths": 0.029, "birefringence_at_589_nm": 0.03, "abbe_number": 62, "onset_of_direct_absorption_at_1_per_μm_eV": 6.12, "onset_above_band_gap_eV": 1.0, "onset_of_direct_absorption_at_10_per_μm_eV": 6.98, "direct_absorption_at_589_nm_per_μm": 0, "efficiency_of_an_ideal_solar_cell_0.5_μm_thick_by_direct_absorption_percent": 0.0}, "ground_state": {"method": "r²SCAN", "program": "dft", "energy_above_hull_meV_per_atom": 0, "magnetic_order": "none"}, "notes_on_the_results": {"notes": ["Every transition is moved up by 1.16 eV, which makes the least direct gap 5.13 eV, as in HSE06. That is also its band gap, to within 0.02 eV.", "The transition across r²SCAN's least direct gap, at Γ, is forbidden or nearly so: its Kane energy 2|p|²/m is under 0.01 eV. The first transition at that point whose mean Kane energy is 1 eV or more lies 1.49 eV higher.", "Direct absorption that is under 1 per μm, but can still matter in a thick piece, begins at the least direct gap of 5.13 eV.", "Some polarisation reaches 1 per μm at 5.95 eV, and at 6.26 eV all of them do, a spread of 0.32 eV. The first polarisation lies at 6° from a and the last along b, 90° apart.", "Up to 12 eV, the mean ε₂, smoothed by 0.1 eV, has a peak of 2.1 at 8.1 eV.", "The onsets share the error of HSE06's gap. In our tests on crystals other than halides to which it gave 4 to 6 eV, HSE06 missed 14 measured band gaps by 0.4 eV on average, nearly always too narrow, and 28 edges of absorption by as much, either way."]}, "run_times": {"this_property": ["HSE06 single point with band energies (38 atoms, 12 k-points, bands at 4 k-points): 33 s on 16 vCPUs (AMD EPYC).", "r²SCAN single point with independent-particle optics (38 atoms, 36 k-points, 250 bands, k·p interpolation between the k-points): 51 s on 16 vCPUs (AMD EPYC).", "r²SCAN single point with independent-particle optics (38 atoms, 36 k-points, 1 k-point for the optics, 63 empty bands): 22 s on 16 vCPUs (AMD EPYC).", "Together these used 28 vCPU-minutes."]}}